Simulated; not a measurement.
{"formula": "ScAu3Al2", "space_group": "P6_3/mmc", "property": "electric field gradients and quadrupole couplings", "method": {"name": "r²SCAN", "program": "dft", "known_error": "These runs use's own PAW data, which differ from the ground state's."}, "notes": ["The gradients are for atoms at rest. Vzz is the tensor's principal value of largest size. A coupling is the size of eQVzz/h, for the isotope's tabulated quadrupole moment Q (Stone, IAEA, INDC(NDS)-0833, 2021). A site's number counts its element's sites in the structure's order.", "Spin–orbit coupling is left out, which can move the gradients at and beside Au. In our tests it moved some heavy elements' by next to nothing, and Bi's in Bi₂Se₃ by over half."], "caution": "Some of these results are doubtful; see the notes after them.", "structure": {"cell": {"a": 4.396, "c": 12.6}, "sites": [["Sc", "2b", 0, 0, 0.25], ["Au", "2a", 0, 0, 0], ["Au", "4f", "1/3", "2/3", 0.1379], ["Al", "4f", "1/3", "2/3", 0.5793]], "relaxed_in": "r²SCAN", "starting_structure": "a calculated one from the Alexandria database"}, "values": {"sites": {"Sc": {"Vzz_1e21_V_per_m2": -0.72, "asymmetry": 0.0, "isotope": "45Sc", "quadrupole_coupling_size_MHz": 3.83, "highest_NQR_line_MHz": 0.82}, "Au1": {"Vzz_1e21_V_per_m2": -4.35, "asymmetry": 0.0, "Vzz_axis": "along c", "isotope": "197Au", "quadrupole_coupling_size_MHz": 57.5, "highest_NQR_line_MHz": 28.8}, "Au2": {"Vzz_1e21_V_per_m2": -6.13, "asymmetry": 0.0, "Vzz_axis": "along c (along its bonds to Al and Au)", "isotope": "197Au", "quadrupole_coupling_size_MHz": 81.1, "highest_NQR_line_MHz": 40.5}, "Al": {"Vzz_1e21_V_per_m2": 1.02, "asymmetry": 0.0, "isotope": "27Al", "quadrupole_coupling_size_MHz": 3.63, "highest_NQR_line_MHz": 1.09}}}, "ground_state": {"method": "r²SCAN", "program": "dft", "energy_above_hull_meV_per_atom": 60, "magnetic_order": "none"}, "notes_on_the_results": {"notes": ["At Au1, a coarser mesh of k-points changes the gradient by 13%.", "By Löwdin's projections in the DFT code, Au1's d orbitals hold 9.62 electrons, and dxy + dx²−y² − (dxz + dyz)/2 − dz² is −0.03, with z along the axis of Vzz; Au2's d orbitals hold 9.58 electrons, and dxy + dx²−y² − (dxz + dyz)/2 − dz² is 0.00, with z along the axis of Vzz. These counts move charge from anions to cations, so they compare only between sites with like neighbours, and to about 0.03 electron. A positive imbalance makes Vzz more positive, but uneven p orbitals, which aren't counted, often outweigh it.", "The gradient at Au1 and Au2 is less sure than the known error says. Those of linear gold(I) were 11 to 38% too small, and those of square-planar gold(III) up to 1.9 mm/s off, most of all where the measured one is near zero.", "At Sc and Al, a coarser mesh of k-points may change the gradient by up to a quarter, or by 0.04 × 10²¹ V/m² where it is small."]}, "run_times": {"this_property": ["r²SCAN single point with electric field gradients (12 atoms, 1,125 k-points): 29 s on 4 vCPUs (Intel Xeon).", "r²SCAN single point with electric field gradients on a coarser k-mesh as a check (12 atoms, 484 k-points): 23 s on 4 vCPUs (Intel Xeon).", "r²SCAN single point (12 atoms, 484 k-points): 21 s on 4 vCPUs (AMD EPYC).", "Together these used 4.9 vCPU-minutes."]}}